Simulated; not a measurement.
{"formula": "Ba4Ga2O", "space_group": "P2_1/m", "property": "phonon-limited electrical resistivity", "method": {"name": "An attempt at harmonic phonons and their coupling to each spin's electrons by linear response in PBEsol, without spin–orbit coupling", "program": "dft", "known_error": "It leaves out magnons and disorder of the spins, and in our tests it gave 0.24 to 0.79 times the measured resistivities of seven magnets that are ordered at 300 K, and Fe's current a polarisation of 21%, against 77% measured in a film (arXiv:2412.20531)."}, "notes": ["It's in PBEsol since we don't run r²SCAN's linear response on magnets.", "The remaining notes are on the crystal's structure and ground state.", "r²SCAN+rVV10 can give a metal moments that are too large, or that the real one lacks, and can choose the wrong order."], "caution": "The crystal's structure or ground state is in some doubt; see the notes after the results.", "values": {"resistivity_300K_microohm_cm": null}, "structure": {"cell": {"a": 8.016, "b": 7.36, "c": 8.819, "beta": 104.75}, "sites": [["Ba", "2e", 0.0601, 0.25, 0.3709], ["Ba", "2e", 0.5948, 0.25, 0.4483], ["Ba", "4f", 0.2793, 0.5058, 0.0708], ["Ga", "2e", 0.025, 0.25, 0.7634], ["Ga", "2e", 0.3314, 0.25, 0.739], ["O", "2e", 0.3132, 0.25, 0.2617]], "relaxed_in": "r²SCAN+rVV10", "starting_structure": "a calculated one from the Alexandria database"}, "ground_state": {"method": "r²SCAN+rVV10", "program": "dft", "energy_above_hull_meV_per_atom": 84, "magnetic_order": "ferromagnetic", "kind_of_order_is_decided_in_this_method": false}, "notes_on_the_results": {"notes": ["No value is given. PBEsol loses its moments, so the response would be of another state than the ground state's. Either state may be the real one.", "The remaining notes are on the crystal's structure and ground state.", "The magnetic order is undecided, since a rougher run with opposed spins, which are slight within the atomic spheres, ended near or below parallel spins and wasn't followed up."]}, "run_times": {"this_property": ["PBEsol single point (14 atoms, 3×3×3 k-mesh, spin-polarised): 47 s on 4 vCPUs (Intel Xeon).", "PBEsol single point, 2 runs (14 atoms, 200 k-points): 22 s and 60 s (spin-polarised) on 16 vCPUs (Intel Xeon).", "PBEsol relaxation (14 atoms, 90 k-points, 7 steps): 37 s on 16 vCPUs (Intel Xeon).", "Together these used 35 vCPU-minutes."]}}